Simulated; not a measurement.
{"formula": "Zn4V2O9", "space_group": "P2_1", "property": "point defect", "of": {"defect": "interstitial O"}, "method": {"name": "r²SCAN supercell at one k-point, searched from several starting structures in PBEsol, corrected for its size, and set against HSE06's band edges", "program": "VASP 6.6.1, with our DFT code for the band edges and the permittivity, our DFT code for the search for higher spins, and pydefect 0.10.1 for the correction", "known_error": "This sort of defect wasn't checked systematically, but donors' levels deeper than 0.1 eV were 0.4 eV from measured ones on average, and anion vacancies' 0.6 eV; formation energies were 0.5 eV off for Schottky and Frenkel pairs, nearly all in halides, and a like calculation of neutral oxygen vacancies was 0.8 eV off."}, "notes": ["Charges from +2 to −2 were calculated, in a supercell of 120 atoms whose images lie 10.4 Å apart. There, at one mean-value k-point, away from Γ, VASP relaxed 16 defect structures with PBEsol, and then, with r²SCAN, the best at each charge that the defect held. A relaxation stops, often at its first step in the second functional, once it is predicted to gain under 4 meV more in the first or 8 meV in the second, and that gain is counted. One that runs out of steps may have up to 50 meV left. The size correction (after Kumagai and Oba) uses a static permittivity of 10.6 to 14.1 by axis.", "The remaining notes are on the crystal's structure and ground state.", "In our tests on thirteen oxides of pentavalent V, the gap in r²SCAN was from 13% narrower than the measured one to 30% wider, and more often wider."], "values": {"host_band_gap_eV": 3.99, "stable_charges": null, "transition_levels": [{"charges": "+2/+1", "above_valence_band_eV": null, "below_conduction_band_eV": null}, {"charges": "+1/0", "above_valence_band_eV": null, "below_conduction_band_eV": null}, {"charges": "0/-1", "above_valence_band_eV": 2.3, "below_conduction_band_eV": 1.7}, {"charges": "-1/-2", "above_valence_band_eV": 2.3, "below_conduction_band_eV": 1.69}], "formation_energy_with_fermi_level_at_valence_band_top_eV": {"+2": 0.98, "+1": 1.64, "0": 2.44, "-1": 4.74, "-2": 7.04}, "formation_energy_with_fermi_level_in_mid_gap_eV": 2.44, "growth_for_these_energies": {"favours_the_defect": "most", "chemical_potentials_from_elements_at_0_K_eV": {"O": -1.1}, "in_equilibrium_with": ["the phases into which the crystal would decompose, in its place", "O₂ gas at 1000 K and 1 bar"]}, "opposite_growth": {"chemical_potentials_from_elements_at_0_K_eV": {"O": -2.28}, "in_equilibrium_with": ["the phases into which the crystal would decompose, in its place", "solid ZnO from the Materials Project", "solid V₅O₉"], "adds_to_formation_energy_eV": 1.18}, "unpaired_electrons": {"+2": 2, "+1": 1, "0": 0, "-1": 1, "-2": 0}, "capture_of_a_carrier": {"charge_before": -1, "captures": "hole", "zero_phonon_line_eV": 2.3, "relaxation_energy_eV": null, "mean_phonon_energy_meV": null, "huang_rhys_factor": null, "classical_barrier_to_nonradiative_capture_eV": null, "emission_peak_if_radiative_eV": null, "emission_width_at_300_K_eV": null}}, "structure": {"cell": {"a": 9.668, "b": 8.135, "c": 10.326, "beta": 117.27}, "sites": [["Zn", "2a", 0.0635, 0, 0.2366], ["Zn", "2a", 0.0664, 0.3882, 0.2273], ["Zn", "2a", 0.1936, 0.7517, 0.0823], ["Zn", "2a", 0.2518, 0.0068, 0.7402], ["Zn", "2a", 0.2607, 0.3816, 0.7376], ["Zn", "2a", 0.285, 0.7031, 0.3885], ["Zn", "2a", 0.3976, 0.4536, 0.2069], ["Zn", "2a", 0.4403, 0.0301, 0.2824], ["V", "2a", 0.0425, 0.7037, 0.5565], ["V", "2a", 0.144, 0.1748, 0.0035], ["V", "2a", 0.3598, 0.1894, 0.5202], ["V", "2a", 0.4678, 0.6776, 0.9696], ["O", "2a", 0.0115, 0.1824, 0.0794], ["O", "2a", 0.0581, 0.878, 0.6616], ["O", "2a", 0.0796, 0.5307, 0.6683], ["O", "2a", 0.0716, 0.3144, 0.8707], ["O", "2a", 0.131, 0.1964, 0.6013], ["O", "2a", 0.1377, 0.9768, 0.9455], ["O", "2a", 0.1848, 0.718, 0.5096], ["O", "2a", 0.1863, 0.1892, 0.3658], ["O", "2a", 0.2214, 0.5411, 0.2342], ["O", "2a", 0.2591, 0.8911, 0.2555], ["O", "2a", 0.3205, 0.2277, 0.1486], ["O", "2a", 0.3456, 0.195, 0.8852], ["O", "2a", 0.3461, 0.6294, 0.0454], ["O", "2a", 0.3825, 0.3713, 0.6076], ["O", "2a", 0.3972, 0.0253, 0.6404], ["O", "2a", 0.4154, 0.8555, 0.878], ["O", "2a", 0.4482, 0.5263, 0.8454], ["O", "2a", 0.4987, 0.1765, 0.4597]], "relaxed_in": "r²SCAN", "starting_structure": "a measured one from the Crystallography Open Database"}, "ground_state": {"method": "r²SCAN", "program": "our DFT code", "energy_above_hull_meV_per_atom": 8, "magnetic_order": "none"}, "notes_on_the_results": {"notes": ["Aligned by the mean electrostatic potential, HSE06's valence-band top lies 0.80 eV below r²SCAN's, and its conduction-band bottom 0.51 eV above r²SCAN's, whose gap is 2.68 eV with the supercell's settings. Unless it is said below, a deep level stays put while those edges move, so its depth changes by that edge's shift.", "At a charge of −2, it has 1 V at 1.73 Å, and one O atom has moved 1.2 Å away from it. At a charge of −1, with one unpaired electron and 83% of the atoms' spin on two O, it has 1 V at 1.82 Å and 1 O at 2.09 Å, and one O atom has moved 1.1 Å away from it. At a charge of 0, it has 1 O at 1.51 Å and 1 V at 1.84 Å. At a charge of +1, with one unpaired electron and 70% of the atoms' spin on two O, it has 1 O at 1.39 Å. At a charge of +2, with two unpaired electrons and 88% of the atoms' spin on two O, it has 1 O at 1.23 Å, and one V atom has moved 0.8 Å away from it.", "These energies put the crystal 8 meV per atom above its competing phases of other formulas, which is within the functional's error, so it is taken as level with them, which narrows the chemical potentials' range or fixes them. From its element at 0 K, whatever else that would form, it costs 1.10 eV less.", "Where a closed shell's last filled and first empty orbitals lay close in energy and were at least partly localised, our DFT code relaxed it in r²SCAN both without spin and as a triplet. For the charge of +2, where they lay 0.03 eV apart, the triplet was then relaxed in VASP too, and there it lies 0.81 eV lower than the closed shell, and so takes its place. No state with opposed spins and no net moment was sought.", "At a charge of −1 the defect can capture a hole from the valence-band top, which frees 2.30 eV. The energy that the atoms then give to phonons is uncertain, since before they move the captured carrier may lie partly in a band, so it isn't given, and nor is what follows from it. Any error in HSE06's gap passes into these energies. The hole is taken from its band's edge, though by this method it first traps itself in this crystal, by 0.64 eV, which would lower the zero-phonon line by as much.", "This method gives each carrier all of its band edge's move from r²SCAN to HSE06, or none of it, though a carrier may really take a part. Carriers that several atoms near the defect share are given none, which may leave the calculated state too low at a charge of +2 and +1. That leaves the list of stable charges and the levels (+2/+1) and (+1/0) unsettled.", "These numbers aren't settled, and are only for information. The charges that came out stable are +2, +1, 0, −1 and −2. Counted from the valence-band top, the runs put the level (+2/+1) at 0.65 eV and the level (+1/0) at 0.80 eV.", "O₂ is taken as no richer than at 1000 K and 1 bar, and all else is at 0 K. With the Fermi level less than 0.47 eV below the conduction-band bottom its energy is below zero, so it would form until it had pushed the Fermi level back.", "By this method, the last hole at a charge of +2 is bound hardly more deeply, if at all, than one that traps itself in the perfect crystal, which gains 0.64 eV with its self-interaction avoided. So it may belong or pass to the host, and that charge may not be stable. The charges +1 and −1 are stable by 0.08 eV at most, which is within this method's error, so they may not all be stable. Each charge's spin was chosen in PBEsol, unless a triplet was run as above, and at a k-point that splits degenerate levels, so a higher one may be the true one. Only its likeliest places were calculated, so a lower one may have been missed. Only the nearest neighbours are listed, so longer bonds may be left out. In such a compound of V, HSE06's gap may be too wide as well as too narrow, and the levels' depths err with it. The edges' error also passes into the formation energies of charged states, and of those with a shallow or localised carrier."]}, "run_times": {"this_property": ["Our DFT code, r²SCAN single point (60 atoms, 16 k-points): 45 s on 4 vCPUs (Intel Xeon 6975P-C).", "Our DFT code, HSE06 single point with band energies (60 atoms, 20 k-points, bands at 2 k-points): 34 min on 32 vCPUs (AMD EPYC).", "Our DFT code, r²SCAN single point with band energies (60 atoms, 30 k-points, bands at 4 k-points): 80 s on 4 vCPUs (AMD EPYC 9R45).", "Our DFT code, r²SCAN DFPT Γ-point phonons, permittivity and Born charges with their ground state (60 atoms, 24 k-points, further k-points of its own for the field's response): 14 min on 16 vCPUs (AMD EPYC).", "pydefect, finite-size charge corrections, 25 runs: 2 to 6 s each on 4 vCPUs, summing to 80 s.", "Our DFT code, r²SCAN relaxation of a supercell's atoms, to compare its spins, 2 runs (121 atoms, 1 k-point): 6.9 min (9 steps) and 36 min (spin-polarised, 19 steps) on 4 vCPUs (Intel Xeon).", "Its runs, timed or not, include those on the perfect crystal, and any on an element, but not those behind its hull of competing phases."]}}